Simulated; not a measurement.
{"formula": "InAs", "space_group": "F-43m", "property": "the elastic constants, and the bulk, shear and Young's moduli", "method": {"name": "small strains, starting from the crystal as relaxed in r²SCAN", "program": "VASP 6.6.1", "run_in": "r²SCAN", "as_run": ["VASP strained the relaxed crystal, in r²SCAN."], "in_general": "The cell is strained slightly along each independent direction, its atoms are relaxed, and the elastic constants are read from the stresses, in the ground state's own method and magnetic order. The moduli are Hill's means for a dense polycrystal at 0 K. They say how a perfect crystal gives at first, and nothing of when it yields or breaks. Our DFT code, VASP or ABINIT gives the forces and stresses, and our own scripts fit the constants to them. Outside our DFT code they also relax the atoms, and they correct VASP's stress for its cutoff."}, "notes": ["VASP strained the relaxed crystal, in r²SCAN."], "values": {"bulk_modulus_in_GPa": 57, "shear_modulus_in_GPa": 29, "Young's_modulus_in_GPa": 74}, "structure": {"cell": {"a": 6.11}, "sites": [["In", "4a", 0, 0, 0], ["As", "4c", 0.25, 0.25, 0.25]], "relaxed_in": "r²SCAN", "starting_structure": "a measured one from the Crystallography Open Database"}, "notes_on_the_results": {"notes": ["Elastic constants in GPa (atoms relaxed under strains of about 2%): C₁₁ = 82.2, C₁₂ = 45.0, C₄₄ = 38.2.", "A polycrystal, by Hill's mean: bulk modulus 57.4 GPa, shear modulus 28.6 GPa, Young's modulus 73.6 GPa, Poisson's ratio 0.29."]}, "run_times": {"this_calculation": ["The learned potential PET-OMat, finite-difference Hessian to precondition DFT's relaxation, 2 runs (2 atoms): 7 to 8 s each on 4 vCPUs (AMD EPYC).", "VASP, r²SCAN relaxation in a fixed cell for the elastic constants, 2 runs (2 atoms, 19×19×19 k-mesh, 2 steps): 8.3 to 9.3 min each on 16 vCPUs (AMD EPYC).", "Together these used 4.7 vCPU-hours."]}}